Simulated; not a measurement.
{"formula": "C3H5N3O4S", "space_group": "P-1", "property": "effective masses", "method": {"name": "r²SCAN+rVV10 without spin–orbit coupling or phonons, as the bare bands' conductivity masses, averaged over each edge's carriers at 300 K", "program": "The DFT code and BoltzTraP2 26.3.1"}, "notes": ["A carrier's mass is the harmonic mean over directions.", "The distance to the next band is the least at one k-point, among the states within 0.1 eV of the edge.", "Coordinates of k are in the reciprocal axes of the conventional cell.", "The remaining notes are on the crystal's structure and ground state.", "In a crystal of molecules, the gap in r²SCAN+rVV10 was typically 35 to 45% narrower than by G₀W₀ in our tests."], "structure": {"cell": {"a": 5.323, "b": 7.758, "c": 8.489, "alpha": 106.24, "beta": 100.96, "gamma": 103.7}, "sites": [["C", "2i", 0.0417, 0.1102, 0.3321], ["C", "2i", 0.2822, 0.7364, 0.2739], ["C", "2i", 0.4095, 0.2598, 0.2952], ["H", "2i", 0.2334, 0.7782, 0.3955], ["H", "2i", 0.2718, 0.5881, 0.2302], ["H", "2i", 0.2834, 0.6342, 0.7915], ["H", "2i", 0.3141, 0.4837, 0.5996], ["H", "2i", 0.4781, 0.8245, 0.2784], ["O", "2i", 0.0885, 0.7097, 0.9574], ["O", "2i", 0.1552, 0.9358, 0.6194], ["O", "2i", 0.2289, 0.3164, 0.8655], ["O", "2i", 0.3299, 0.0954, 0.1625], ["N", "2i", 0.0788, 0.9964, 0.1769], ["N", "2i", 0.2528, 0.2725, 0.3983], ["N", "2i", 0.3745, 0.6115, 0.6964], ["S", "2i", 0.0349, 0.7605, 0.1212]], "relaxed_in": "r²SCAN+rVV10", "starting_structure": "a measured one from the Crystallography Open Database"}, "values": {"electron_mass_mₑ": 5.5, "electron_masses_by_direction_mₑ": {"at 23° from the normal to the bc plane": 3.2, "at 13° from c": 4.9, "at 3° from the normal to the ac plane": 32}, "electron_density_of_states_mass_mₑ": 6.6, "effective_density_of_conduction_states_at_300_K_per_cm3": 4.3e+20, "conduction_bottom_at": "zone-boundary point k = (0.5, 0, 0)", "distance_to_the_next_conduction_band_eV": 0.05, "hole_mass_mₑ": 6.5, "hole_masses_by_direction_mₑ": {"at 7° from [1−10]": 3.5, "at 15° from [110]": 7.1, "at 4° from the normal to the ab plane": 31}, "hole_density_of_states_mass_mₑ": 6.9, "effective_density_of_valence_states_at_300_K_per_cm3": 4.5e+20, "valence_top_at": "zone-boundary point k = (0.5, 0, −0.5)", "distance_to_the_next_valence_band_eV": 0.02}, "ground_state": {"method": "r²SCAN+rVV10", "program": "dft", "energy_above_hull_meV_per_atom": 290, "magnetic_order": "none"}, "notes_on_the_results": {"notes": ["The remaining notes are on the crystal's structure and ground state.", "Its volume ends 6% smaller than in the measured structure from which it began. The calculation leaves out thermal and zero-point expansion."], "on_the_method": {"known_error": "We have no test on crystals of molecules or on bands as narrow as its electrons' and holes', whose masses depend strongly on the functional, and whose real carriers often hop as small polarons."}}, "run_times": {"this_property": ["r²SCAN+rVV10 single point with band energies, 5 runs (32 atoms, 45 k-points): from 9 s (bands at 101 k-points) to 19 s (bands at 320 k-points) on 16 vCPUs (AMD EPYC), summing to 71 s.", "BoltzTraP2, band interpolation and Boltzmann transport (32 atoms, 7 bands, 368 irreducible k-points): 9 s on 4 vCPUs (AMD EPYC).", "Together these used 20 vCPU-minutes."]}}